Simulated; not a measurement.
{"formula": "Ca3V2O8", "space_group": "C2/m", "property": "lattice thermal conductivity", "of": {"temperature_K": 300}, "method": {"name": "harmonic phonons by finite displacements in r²SCAN", "program": "Our DFT code for the forces and phonopy 4.13 for the interpolation, with our own scripts for the force constants and sums", "known_error": "In our tests of r²SCAN, 11 of 136 crystals with a measured structure had an imaginary mode, and in 7 crystals whose lowest mode was at 20i to 73i cm⁻¹, VASP's lay within 9 cm⁻¹ of it."}, "notes": ["Wavevectors q are in the reciprocal axes of the conventional cell.", "The remaining notes are on the crystal's structure and ground state.", "In our tests on thirteen oxides of pentavalent V, the gap in r²SCAN was from 13% narrower than the measured one to 30% wider, and more often wider."], "caution": "Some of these results are doubtful; see the notes after them.", "values": {"conductivity_W_per_m_K": null}, "structure": {"cell": {"a": 9.819, "b": 5.498, "c": 6.838, "beta": 114.37}, "sites": [["Ca", "2a", 0, 0, 0], ["Ca", "4i", 0.1763, 0, 0.5851], ["V", "4i", 0.3943, 0, 0.2079], ["O", "4i", 0.2577, 0, 0.3055], ["O", "4i", 0.3177, 0, 0.9387], ["O", "8j", -0.0013, 0.2407, 0.2947]], "relaxed_in": "r²SCAN", "starting_structure": "a calculated one from the Materials Project"}, "ground_state": {"method": "r²SCAN", "program": "our DFT code", "energy_above_hull_meV_per_atom": 0, "magnetic_order": "none"}, "notes_on_the_results": {"notes": ["No conductivity was calculated, since the Boltzmann equation needs every phonon to be real.", "There are imaginary modes at 6 of the 6 wavevectors that were calculated. The lowest calculated mode is 80i cm⁻¹ at q = (0, 0, 1/2). It has 80% of its kinetic energy on O and 15% on Ca, and moves the atoms mostly along b. O moves furthest. So the crystal would distort at 0 K, unless zero-point motion prevents it. Heat can make such a structure stable, which harmonic phonons can't show."]}, "run_times": {"this_property": ["Our DFT code, r²SCAN single point, 27 runs (13 atoms, 96 k-points): 15 to 40 s each on 4 vCPUs, summing to 11 min.", "Our DFT code, r²SCAN single point, 81 runs (26 atoms, 48 k-points): 10 to 68 s each on 16 vCPUs, summing to 28 min.", "Our DFT code, r²SCAN DFPT permittivity and Born charges with their ground state (13 atoms, 60 k-points): 95 s on 16 vCPUs (Intel Xeon).", "phonopy, phonon spectrum and thermal properties from given force constants (13 atoms): 5 s on 4 vCPUs (AMD EPYC).", "phonopy, phonon density of states from given force constants (13 atoms): 3 s on 4 vCPUs (AMD EPYC).", "Together these used 8.7 vCPU-hours."]}}